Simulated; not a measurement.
{"formula": "C13H11CuNO4", "space_group": "Cc", "property": "refractive index and optical absorption", "method": {"name": "r²SCAN+rVV10 by independent particles, moved to HSE06's gap, without excitons, local fields, phonons or spin–orbit coupling", "program": "dft", "known_error": "We have no test on magnets, and in our tests on 54 other crystals with direct gaps over 1.2 eV, it missed the refractive index measured below the gap by 3% on average."}, "notes": ["In a magnet one shift for all transitions is crude, and those within an ion's own shell, which colour many such crystals, are missing. Local fields, which are strong in a molecule or a molecular ion, would lower the index most along its bonds, and can halve the birefringence, though they hardly changed a carbonate's.", "The onsets share the error of HSE06's gap. In our tests on nine magnetic oxides of copper, HSE06's gap was always wider than the measured one, by 1.4 eV on average.", "The remaining notes are on the crystal's structure and ground state.", "r²SCAN binds monovalent Cu in oxides too weakly against divalent Cu and the metal, by about 0.1 eV for each Cu atom in our test against measurement. So it makes Cu₂O unstable against CuO and Cu, though the real one is stable.", "Without a U, the gap in r²SCAN+rVV10 of a compound with moments on an open d shell can be several times too narrow.", "r²SCAN+rVV10 can choose the wrong magnetic order, or give one to a crystal that really has none."], "caution": "The crystal's structure or ground state is in some doubt; see the notes after the results.", "values": {"refractive_index_at_long_wavelengths": 1.88, "electronic_permittivity": 3.53, "refractive_index_at_589_nm": 1.96, "refractive_index_at_589_nm_by_polarisation": {"at 47° from c": 1.89, "along b": 1.89, "at 35° from a": 2.1}, "birefringence_at_long_wavelengths": 0.165, "birefringence_at_589_nm": 0.21, "abbe_number": 13, "onset_of_direct_absorption_at_1_per_μm_eV": 3.26, "onset_above_band_gap_eV": 0.18, "onset_of_direct_absorption_at_10_per_μm_eV": 3.6, "direct_absorption_at_589_nm_per_μm": 0, "efficiency_of_an_ideal_solar_cell_0.5_μm_thick_by_direct_absorption_percent": 2.0}, "structure": {"cell": {"a": 6.929, "b": 28.606, "c": 5.687, "beta": 101.71}, "sites": [["N", "4a", -0.0037, 0.0837, 0.0189], ["H", "4a", 0.0577, 0.4073, 0.0952], ["H", "4a", 0.0735, 0.4783, 0.848], ["H", "4a", 0.2548, 0.2091, 0.0646], ["H", "4a", 0.1989, 0.2628, 0.7545], ["H", "4a", 0.2208, 0.4457, 0.527], ["H", "4a", 0.2763, 0.3167, 0.09], ["H", "4a", 0.2755, 0.3947, 0.7036], ["H", "4a", 0.3334, 0.3659, 0.3201], ["H", "4a", 0.4277, 0.0214, 0.8034], ["H", "4a", 0.4351, 0.2481, 0.4899], ["H", "4a", 0.472, 0.1521, 0.2732], ["Cu", "4a", 0.2202, 0.0461, 0.1293], ["C", "4a", 0.0621, 0.1622, 0.5223], ["C", "4a", 0.1124, 0.1274, 0.7089], ["C", "4a", 0.1488, 0.2037, 0.1786], ["C", "4a", 0.1958, 0.1711, 0.3666], ["C", "4a", 0.295, 0.1036, 0.7362], ["C", "4a", 0.3391, 0.2812, 0.7877], ["C", "4a", 0.3392, 0.4266, 0.6447], ["C", "4a", 0.375, 0.1457, 0.3978], ["C", "4a", 0.3834, 0.3122, 0.9771], ["C", "4a", 0.4236, 0.1133, 0.5751], ["C", "4a", 0.4136, 0.4577, 0.8607], ["C", "4a", 0.4724, 0.2727, 0.6368], ["C", "4a", 0.4732, 0.3847, 0.3537], ["O", "4a", 0.0905, 0.0269, 0.388], ["O", "4a", 0.3003, 0.4667, 0.9981], ["O", "4a", 0.3559, 0.0722, 0.8991], ["O", "4a", 0.4568, 0.0088, 0.2356]], "relaxed_in": "r²SCAN+rVV10", "starting_structure": "a measured one from the Crystallography Open Database"}, "ground_state": {"method": "r²SCAN+rVV10", "program": "dft", "energy_above_hull_meV_per_atom": 192, "magnetic_order": "ferromagnetic", "kind_of_order_is_decided_in_this_method": false}, "notes_on_the_results": {"notes": ["Every transition is moved up by 1.10 eV, which makes the least direct gap 3.11 eV, as in HSE06. That is also its band gap, to within 0.02 eV.", "The transition across r²SCAN+rVV10's least direct gap, at Γ, is forbidden or nearly so: its Kane energy 2|p|²/m is under 0.01 eV. The first transition at that point whose mean Kane energy is 1 eV or more lies 0.66 eV higher.", "Some polarisation reaches 1 per μm at 3.18 eV, and at 3.56 eV all of them do, a spread of 0.38 eV. The first polarisation lies at 20° from a and the last along b, 90° apart. In between, the strongest absorption falls back to 0.35 per μm, at 3.38 eV.", "Up to 10 eV, the mean ε₂, smoothed by 0.1 eV, has 6 peaks, of which the lowest in energy and the most prominent are 3.2 at 3.8 eV, 4.1 at 4.6 eV, 5.5 at 5.2 eV and 2.8 at 6.0 eV.", "Sunlight (AM1.5G) offers 1.4 mA/cm² above the band gap of 3.09 eV, of which a film 500 nm thick on a mirror, with no reflection at its front, absorbs 0.8. With only the radiative loss of a perfect absorber with that gap, a film's efficiency would be 2.0%.", "The remaining notes are on the crystal's structure and ground state.", "Its volume ends 6% smaller than in the measured structure from which it began. The calculation leaves out thermal and zero-point expansion.", "The magnetic order is undecided, since the lowest states are too close to rank with confidence."]}, "run_times": {"this_property": ["HSE06 single point with band energies (60 atoms, 15 k-points, bands at 5 k-points, spin-polarised): 1.9 min on 16 vCPUs (AMD EPYC).", "r²SCAN+rVV10 single point with independent-particle optics (60 atoms, 80 k-points, 40-point k-mesh for the optics, 251 bands, k·p interpolation between the k-points, spin-polarised): 3.9 min on 16 vCPUs (Intel Xeon).", "r²SCAN+rVV10 single point with independent-particle optics (60 atoms, 80 k-points, 1 k-point for the optics, 77 empty bands, spin-polarised): 7.4 min on 16 vCPUs (Intel Xeon).", "Together these used 3.5 vCPU-hours."]}}